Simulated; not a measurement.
{"formula": "BaSnOTe", "space_group": "Pnma", "property": "band gap", "method": {"name": "HSE06, without phonons or spin–orbit coupling, but for the values that name the coupling", "program": "dft", "known_error": "In our tests on 150 semiconductors to which it gave 1 to 4 eV, HSE06 missed the measured gap by 0.3 eV on average, and was up to about 1 eV too narrow in ionic ones."}, "notes": ["The change that spin–orbit coupling makes to the gap is from HSE06 made self-consistent with it.", "In our tests on 16 gaps under 4 eV, HSE06 with the coupling was 0.2 eV narrower than measured on average, and it can be 1 eV narrower in an ionic crystal."], "structure": {"cell": {"a": 8.178, "b": 4.512, "c": 12.079}, "sites": [["Ba", "4c", 0.1869, 0.25, 0.0576], ["Sn", "4c", 0.0744, 0.25, 0.7468], ["O", "4c", 0.4713, 0.25, 0.6027], ["Te", "4c", 0.1472, 0.25, 0.3503]], "relaxed_in": "r²SCAN+rVV10", "starting_structure": "a calculated one from the Open Quantum Materials Database"}, "values": {"band_gap_eV": 1.53, "gap_type": "direct", "valence_top_at": "Γ", "conduction_bottom_at": "Γ", "least_direct_gap_eV": 1.53, "band_gap_with_spin_orbit_eV": 1.44, "least_direct_gap_with_spin_orbit_eV": 1.44}, "ground_state": {"method": "r²SCAN+rVV10", "program": "dft", "energy_above_hull_meV_per_atom": 44, "band_gap_eV": 1.33, "band_gap_with_spin_orbit_eV": 1.25, "magnetic_order": "none"}, "run_times": {"this_property": ["HSE06 single point with band energies (16 atoms, 54 k-points, bands at 5 k-points): 54 s on 32 vCPUs (AMD EPYC).", "HSE06 single point (16 atoms, 8 k-points): 10 s on 16 vCPUs (AMD EPYC).", "HSE06+SOC single point (16 atoms, 8 k-points): 66 s on 16 vCPUs (AMD EPYC).", "Together these used 49 vCPU-minutes."]}}